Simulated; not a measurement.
{"step": "Al(C2H5)2Cl* → Al(C2H5)Cl* + C2H5*", "face": "RuAl(100)", "about": "Part of a network of reactions for the thermal atomic layer deposition of RuAl on itself. The slab was cut from the crystal at rev-vdW-DF2's lattice (a = 2.993 Å), and is 8.8 Å thick, with its lowest 57% of atoms held and Al outermost. In rev-vdW-DF2 it had the lowest surface energy of 8 endings of 5 low-index faces that aren't polar, each in its smallest cell, at chemical potentials midway between those of the film's equilibria with its two neighbouring solids. In rev-vdW-DF2's tests of this slab with Cl, CO and an adatom, a finer k-mesh than the energies' moved an energy of adsorption by up to 0.02 eV (0.9%), a wider cell (where the site was the same) by 0.02 eV (0.9%), and more held layers by 0.02 eV (1.2%), where the percentages are of those energies' mean size.", "method": "Plane-wave PAW DFT in our DFT code. rev-vdW-DF2 made the structures and vibrations, from starts that learned potentials proposed, and r²SCAN+rVV10, optB88-vdW and RPBE are single points on those structures. optB88-vdW is close kin to rev-vdW-DF2, so their agreement shows little, and RPBE has no dispersion, so it binds large fragments too weakly. A star marks what is adsorbed. Each fragment is alone in its cell on a clean face, where a film that grows is crowded and rough. Energies are electronic, with no zero-point energy unless they say so. The slab is Al48Ru36, with its lowest 48 atoms held, in a cell of 1.07 nm² by 27.5 Å, with a dipole correction. Its k-mesh is 2×2 shifted for structures and 3×3 for energies, which are extrapolated from a Gaussian smearing of 0.2 eV. Each energy had a search for lower electronic states. rev-vdW-DF2's also tested for a magnet, and the other methods have spin only where it found one. Wavenumbers are with the slab held still, so by the reduced mass the stretch of a bond to one of its atoms is too low, by up to about half where that atom is much the lighter. Reactants and products are each at their lowest found, and apart, from runs that aren't among those timed here. Free molecules and solids were relaxed in rev-vdW-DF2 too, in cells and meshes of their own, and each method has one cutoff for them and the slab. Atoms count as bonded within 1.22 times the sum of their covalent radii plus 0.1 Å, and hollows of different stacking aren't told apart.", "search": "The learned potential PET-MAD began 18 scans and 40 guesses with the bonds half made, and refined the lowest, which it also tried at 24 other places. Another learned potential climbed from 32 copies of the lowest tops. DFT tried 3 of the lowest paths, and a lower one may exist. Moves between sites and conformers are taken to be faster than the step. One calculator jumped between all these structures, which is the likely cause of any warning on its trajectory's energy.", "known_errors": ["Against 15 barriers of small molecules on Ru, Rh, Ir and NiAl, derived from measurements (three are those of functionals that match molecular beams, one of them RPBE), the mean absolute error was 0.41 eV (46% of the mean size) in rev-vdW-DF2, 0.50 (55%) in r²SCAN+rVV10, 0.35 (39%) in optB88-vdW and 0.16 (18%) in RPBE. On average rev-vdW-DF2 put the 7 from the gas 0.56 eV (77%) too low, the 5 splittings on the surface 0.29 eV (31%) too low and the 3 recombinations 0.28 eV (22%) too high. In rev-vdW-DF2, 29 differences between them of over 0.2 eV (0.87 on average) were 58% off, and 86% had the right sign. So rev-vdW-DF2 missed our pass mark (0.2 eV and 25%, with differences under 50% off and 85% right in sign). RPBE met it. Trends between faces are barely tested. No measured case had a halogen, a precursor or a large ligand, or was on Mo or a silicide.", "In all 26 whole reactions that were checked against tabulated enthalpies (of metal halides, carbonyls and RuO₄), all four methods put the way from the gaseous precursor to the film too far uphill, by a mean 1.6 to 1.9 eV a molecule (47% to 57% of the mean size). Their spread doesn't show this error, and how it's shared among the steps is unknown.", "A random 162 steps were searched again on PET-MAD alone, about three times as hard and from another seed. In rev-vdW-DF2 its top was over 0.1 eV lower (about 14% of a typical barrier) in 24, and that much higher in 11. Only 10 of the lower ones were converged saddles that lead to the products, and those were at most 0.5 eV lower.", "As a test of the program alone, VASP made r²SCAN+rVV10 single points on the same structures for 1099 steps of smaller fragments without spin. Its barriers differed from our DFT code's by a mean 0.004 eV (0.6% of their mean size), and by at most 0.03."], "outcome": "The top is a saddle that was converged on DFT's forces, with a negative curvature along its mode. DFT relaxations from its two sides gave the structures before and after it. Those could stop at 0.05 eV/Å, so either may be a shelf and no true minimum.", "top_above_the_reactants_eV": {"rev-vdW-DF2": 0.73, "r²SCAN+rVV10": 1.01, "optB88-vdW": 0.68, "RPBE": 0.49, "range": "0.52 eV, 71% of their mean size (0.33 eV without RPBE)"}, "top_above_the_free_molecule_eV": {"rev-vdW-DF2": -1.22, "r²SCAN+rVV10": -1.11, "optB88-vdW": -1.31, "RPBE": -0.26, "range": "1.05 eV, 108% of their mean size (0.20 eV without RPBE)", "signs": "agree"}, "reaction_energy_eV": {"rev-vdW-DF2": 0.38, "r²SCAN+rVV10": 0.58, "optB88-vdW": 0.33, "RPBE": 0.11, "range": "0.47 eV, 134% of their mean size (0.25 eV without RPBE)", "signs": "agree"}, "rates": {"about": "By transition-state theory, at kT/h over the highest in free energy of the top and the two sides, with no tunnelling, diffusion or count of equivalent paths. Where two fragments meet, a constant is per site, and is to be multiplied by both coverages. The adsorbate's atoms vibrate harmonically on a rigid slab, with imaginary modes and those under 50 cm⁻¹ raised to that, which understates the entropy of what is loosely bound.", "°C": [200, 300, 400], "forward": {"rev-vdW-DF2_zero_point_change_to_the_top_eV": -0.02, "rev-vdW-DF2_prefactor_over_the_top_at_300_°C_per_s": "9.0e+12", "log10_rate_constant_per_s": {"rev-vdW-DF2": [5.3, 6.7, 7.6], "r²SCAN+rVV10": [2.3, 4.2, 5.5], "optB88-vdW": [5.9, 7.2, 8.0], "RPBE": [7.8, 8.7, 9.4], "range": [5.5, 4.5, 3.9], "range_without_RPBE": [3.6, 3.0, 2.5]}}, "backward": {"rev-vdW-DF2_zero_point_change_to_the_top_eV": 0.0, "rev-vdW-DF2_prefactor_over_the_top_at_300_°C_per_s": "8.5e+11", "log10_rate_constant_per_s": {"rev-vdW-DF2": [8.3, 8.9, 9.4], "r²SCAN+rVV10": [7.4, 8.2, 8.8], "optB88-vdW": [8.2, 8.9, 9.3], "RPBE": [7.9, 8.6, 9.1], "range": [0.9, 0.7, 0.6], "range_without_RPBE": [0.9, 0.7, 0.6]}}, "from_the_gas": {"about": "Of an ideal gas that is trapped at every collision, and then either leaves or takes this step, on 15 sites a nm².", "collisions_per_site_and_s_at_10_Pa": [7400.0, 6700.0, 6200.0], "log10_chance_per_collision": {"rev-vdW-DF2": [0.0, 0.0, 0.0], "r²SCAN+rVV10": [0.0, 0.0, 0.0], "optB88-vdW": [0.0, 0.0, 0.0], "RPBE": [-3.3, -3.7, -3.9], "range": [3.3, 3.7, 3.9], "range_without_RPBE": [0.0, 0.0, 0.0]}}}, "in_rev-vdW-DF2": {"apart": {"Al(C2H5)2Cl*": "Al to 4 Al and 1 Ru; C to 1 Al; Cl to 1 Al", "Al(C2H5)Cl*": "Al to 4 Al and 1 Ru; Cl to 1 Al", "C2H5*": "C to 1 Al"}, "along_the_path": {"before": {"eV_against_the_top_on_the_structures_mesh": 0.0, "parting_Al1–C2_Å": 2.2, "bonded": "Al to 2 Al; C to 1 Al; Cl to 1 Al"}, "top": {"eV_against_the_top_on_the_structures_mesh": 0.0, "parting_Al1–C2_Å": 2.33, "bonded": "Al to 2 Al; C to 1 Al; Cl to 1 Al"}, "after": {"eV_against_the_top_on_the_structures_mesh": -0.08, "parting_Al1–C2_Å": 3.1, "bonded": "Al to 1 Al; C to 1 Al; Cl to 1 Al"}}, "at_the_top": {"bonds_to_the_slab_Å": {"Al1–Al(s)": [2.54, 3.09], "C2–Al(s)": [2.16], "Cl16–Al(s)": [2.42]}, "own_bonds_Å": {"Al1–C2": 2.33, "C2–C5": 1.54, "Al1–C9": 1.99, "C9–C12": 1.53, "Al1–Cl16": 2.4}, "bader_charge_e": -1.4, "bader_charges_e": {"Al1": 1.07, "C2": -0.79, "C5": 0.02, "C9": -0.64, "C12": 0.04, "Cl16": -0.9}, "work_function_eV": {"clean": 3.36, "with_it": 3.83}, "largest_move_of_a_slab_atom_Å": 0.29, "wavenumbers_cm-1": "20 59 63 65 83 96 115 143 163 175 179 219 230 240 276 328 375 474 561 600 854 902 931 934 973 987 1151 1167 1171 1215 1356 1362 1393 1399 1438 1439 1446 1459 2807 2868 2902 2909 2922 2942 2963 2968 2973 2989", "structure_Å": "Al1 0.00 0.00 2.50; C2 -1.73 1.55 2.42; H3 -1.87 0.73 3.17; H4 -2.80 1.72 2.19; C5 -1.16 2.80 3.12; H6 -1.54 2.93 4.15; H7 -0.06 2.77 3.19; H8 -1.42 3.70 2.55; C9 0.52 0.14 4.42; H10 1.06 1.09 4.57; H11 1.29 -0.65 4.54; C12 -0.57 -0.03 5.48; H13 -0.17 0.00 6.50; H14 -1.33 0.77 5.42; H15 -1.10 -0.99 5.36; Cl16 -1.02 -2.17 2.52; Al(s) -1.51 1.51 0.27; Al(s) 0.96 -0.05 0.16; Al(s) -0.75 -2.51 0.13"}}, "notes": ["No barrier was sought between the gas and its adsorbed state."], "doubts": ["Some of these results are doubtful; see the notes after them."], "notes_on_the_results": {"doubts": ["On a rigid slab the saddle has no imaginary mode, so its lowest one is left out of the rates."]}, "run_times": ["a search for a fragment's poses with the learned potential PET-MAD (100 atoms): 517 s on 16 vCPUs (Intel Xeon).", "a search for a step's saddles with the learned potential PET-MAD (100 atoms): 1,376 s on 16 vCPUs (AMD EPYC).", "rev-vdW-DF2 search for a saddle and its ends in our DFT code, with the learned potential PET-MAD choosing the steps, 2 runs (100 atoms): 701 to 1,366 s each on 16 vCPUs (AMD EPYC, Intel Xeon).", "rev-vdW-DF2 relaxation of a slab in our DFT code (84 atoms): 28 s on 16 vCPUs (AMD EPYC).", "rev-vdW-DF2 single point on a slab in our DFT code, with a search for lower electronic states, 3 runs (84 to 100 atoms): 16 to 301 s each on 16 vCPUs (AMD EPYC).", "r²SCAN+rVV10 single point on a slab in our DFT code, with a search for lower electronic states, 2 runs (84 to 100 atoms): 105 to 116 s each on 16 vCPUs (AMD EPYC).", "optB88-vdW single point on a slab in our DFT code, with a search for lower electronic states, 2 runs (84 to 100 atoms): 30 to 102 s each on 16 vCPUs (AMD EPYC, Intel Xeon).", "RPBE single point on a slab in our DFT code, with a search for lower electronic states, 2 runs (84 to 100 atoms): 25 to 80 s each on 16 vCPUs (AMD EPYC, Intel Xeon).", "searches for saddles and their ends with a learned potential, and not DFT (100 atoms): 42 s on one shared H100.", "rev-vdW-DF2 force constants of an adsorbate by finite differences in our DFT code, 3 runs (100 atoms): 445 to 1,349 s each on 16 vCPUs (AMD EPYC, Intel Xeon)."]}